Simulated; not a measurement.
{"formula": "GdTa0.5Nb0.5O4", "space_group": "C2/c", "property": "random alloy", "of": {"alloy": "GdTa1-xNbxO4", "x": 0.5}, "method": {"name": "r²SCAN on a special quasirandom cell of 96 atoms, at 0 K and without the entropy of mixing; the gap is HSE06's without spin–orbit coupling, from that cell's highest filled level to its lowest empty one", "program": "The DFT code, and icet 4.0 for the arrangement", "known_error": "In our tests on 35 oxides of early transition metals to which it gave over 4 eV, HSE06's gap was always wider than the measured one, mostly an edge of absorption, by 1.0 eV on average."}, "notes": ["The gap is that of one small arrangement, whose outermost levels may lie on a few atoms, so it can differ in a larger cell.", "In our tests two codes' mixing energies differed by up to 1.3 meV per atom, which here would be 0.03 eV in the interaction parameter.", "r²SCAN can choose the wrong magnetic order for an end member, or give one to a crystal that really has none.", "The distances are means over each shared site's 4 nearest atoms."], "structure": {"cell": {"a": 7.091, "b": 11.102, "c": 5.103, "beta": 130.87}, "sites": [["Gd", "4e", 0, 0.1302, 0.25], [{"Ta": 0.5, "Nb": 0.5}, "4e", 0, 0.6033, 0.25], ["O", "8f", 0.1555, 0.2914, 0.6606], ["O", "8f", 0.2417, 0.468, 0.2032]], "relaxed_in": "r²SCAN", "starting_structure": "one between the relaxed GdTaO4 and GdNbO4, both begun in the structure of GdTaO4, which is a calculated one from the Materials Project"}, "values": {"band_gap_eV": 5.34, "mixing_energy_meV_per_atom": 0.4, "interaction_parameter_eV_per_shared_site": 0.009, "formation_energy_eV_per_atom": -3.459, "net_spin_moment_μB_per_atom": 0.0, "mean_sizes_of_spin_moments_in_atomic_spheres_μB": {"Gd": 6.88}, "density_g_per_cm3": 7.83, "volume_Å3_per_atom": 12.66, "volume_above_vegards_law_percent": -0.1, "mean_nearest_neighbour_distances_Å": {"Ta–O": 1.9, "Nb–O": 1.89}}, "ground_state": {"method": "r²SCAN", "program": "dft", "energy_above_hull_meV_per_atom": 3}, "notes_on_the_results": {"notes": ["The cell's spins were started in the antiferromagnetic order that was found for GdNbO4. No other start was tried, so a lower state may exist, and a real alloy's spins may be disordered. The mixing energy is taken from each end member's own lowest state, which for GdTaO4 is antiferromagnetic.", "The structure is the supercell's average, in GdTaO4's symmetry, and the atoms lie up to 0.03 Å from its sites. A learned potential took the relaxation's first steps, and DFT finished it.", "The formation energy is relative to ferromagnetic hcp Gd, bcc Nb, bcc Ta and O₂ molecules."]}, "run_times": {"this_property": ["r²SCAN single point, 8 runs (spin-polarised): from 6 s (12 atoms, 60 k-points) to 31 s (12 atoms, 288 k-points) on 4 vCPUs (AMD EPYC), summing to 2.1 min.", "r²SCAN single point, 7 runs (spin-polarised): from 7 s to 9 s (both of those: 24 atoms, 30 k-points, light settings) on 16 vCPUs (AMD EPYC), summing to 55 s.", "r²SCAN relaxation (12 atoms, 60 k-points, spin-polarised, 6 steps): 34 s on 4 vCPUs (Intel Xeon Platinum 8488C).", "r²SCAN single point with band energies, 4 runs (12 atoms, spin-polarised): from 13 s (45 k-points, bands at 13 k-points) to 1.9 min (288 k-points, bands at 27 k-points) on 4 vCPUs, summing to 3.7 min.", "r²SCAN+SOC single point with band energies (12 atoms, 45 k-points, bands at 13 k-points): 3.8 min on 4 vCPUs (Intel Xeon 6975P-C).", "The learned potential PET-OMat, first guess at the structure, which DFT may not use (12 atoms): 6 s on 4 vCPUs (AMD EPYC).", "r²SCAN single point, 7 runs (spin-polarised): from 12 s (12 atoms, 60 k-points, light settings) to 25 s (24 atoms, 30 k-points, light settings) on 4 vCPUs (Intel Xeon), summing to 2.1 min.", "r²SCAN single point, 9 runs (spin-polarised): from 8 s (24 atoms, 30 k-points, light settings) to 9.9 min (96 atoms, 48 k-points) on 16 vCPUs (Intel Xeon), summing to 12 min.", "r²SCAN relaxation, 2 runs (spin-polarised): 14 s (12 atoms, 60 k-points, 7 steps) and 3.0 min (96 atoms, 8 k-points, 5 steps) on 16 vCPUs (Intel Xeon).", "r²SCAN single point with band energies, 6 runs (spin-polarised): from 25 s (12 atoms, 256 k-points, bands at 27 k-points) to 16 min (96 atoms, 48 k-points, bands at 49 k-points) on 16 vCPUs (Intel Xeon), summing to 35 min.", "The learned potential PET-OMat, relaxations of the shaken end members, with the choice of their supercell (96 atoms): 45 s on 4 vCPUs (AMD EPYC).", "icet and the learned potential PET-OMat, search for a special quasirandom structure, and its relaxation to start DFT from (96 atoms): 52 s on 4 vCPUs (AMD EPYC).", "HSE06 single point with band energies (96 atoms, 4 k-points, bands at 2 k-points, spin-polarised): 6.2 min on 32 vCPUs (Intel Xeon).", "Together these used 18 vCPU-hours.", "Of these, the runs added for a random alloy's supercell (methods run: r²SCAN, a learned potential, HSE06) used 18 vCPU-hours.", "A calculation may also rest on runs that weren't added for it.", "Its runs, timed or not, include those on its pure end members."]}}